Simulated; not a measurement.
{"formula": "Cu12Sb4S13", "space_group": "I-43m", "property": "relaxed structure and ground state", "method": {"name": "B3LYP", "program": "dft", "in_general": "The crystal is relaxed with density functional theory in a plane-wave PAW code, using B3LYP, a hybrid functional that was fitted to molecules, with a fifth of exact exchange, with spin. DFT starts from a learned potential's guess (PET-MAD or PET-OMat) where that lies near the starting structure, and from the starting structure too where the guess goes far. A few collinear magnetic orders are tried wherever a moment survives, and the relaxation keeps the starting symmetry unless such an order lowers it. All this is at 0 K, for perfectly ordered crystals, without zero-point energy, spin–orbit coupling, a Hubbard U or long-range dispersion forces. Here r²SCAN relaxes each crystal first and searches its magnetic orders. B3LYP then relaxes it again on a coarser k-mesh, and its energy is corrected to the usual mesh by the change that r²SCAN shows between the two. In HSE06, where we tested it, that leaves an error of about 2 meV per atom in an insulator, and up to 20 in a metal. Where both functionals give a crystal no moments and a gap of over 0.15 eV, and r²SCAN shows that the coarser mesh displaces its structure, that is corrected in the same way."}, "notes": ["B3LYP began from r²SCAN's result, and ran on a coarser k-mesh. Its energy is corrected to the usual mesh by the change that r²SCAN shows between the two, which in a metal leaves it uncertain by 5 to 20 meV per atom."], "structure": {"cell": {"a": 10.623}, "sites": [["Cu", "12d", 0.25, 0.5, 0], ["Cu", "12e", 0.2221, 0, 0], ["Sb", "8c", 0.2352, 0.2352, 0.2352], ["S", "2a", 0, 0, 0], ["S", "24g", 0.1166, 0.1166, 0.6361]], "relaxed_in": "B3LYP", "starting_structure": "a measured one from the Crystallography Open Database", "before_relaxation": {"space_group": "I-43m", "cell": {"a": 10.329}, "sites": [["Cu", "12d", 0.25, 0.5, 0], ["Cu", "12e", 0.2178, 0, 0], ["Sb", "8c", 0.2313, 0.2313, 0.2313], ["S", "2a", 0, 0, 0], ["S", "24g", 0.116, 0.116, 0.6369]]}}, "values": {"volume_Å3_per_atom": 20.67, "density_g_per_cm3": 4.62, "band_gap_eV": 0.0, "magnetic_order": "ferromagnetic", "net_spin_moment_μB_per_formula_unit": 2.0, "largest_atomic_spin_moment_μB": 0.13}, "measured": ["Measured at 295 K: a = 10.329 Å (Pfitzner et al., Acta Crystallographica B, 1997; COD 2101864). The relaxed volume is 8.8% larger. In the measured cell, the relaxed fractional coordinates put every atom within 0.07 Å of its measured place."], "notes_on_the_results": {"notes": ["Relaxed Cu₁₂Sb₄S₁₃: space group I-43m, 29 atoms in the primitive cell, 20.67 Å³ per atom, 4.62 g/cm³", "Neighbours: Cu1 has 4 S at 2.37 Å [CuS₄ tetrahedron]. Cu2 has 3 S (2 at 2.31 and 1 at 2.36 Å) [distorted CuS₃ trigonal plane]. Sb has 3 S at 2.46 Å [SbS₃ trigonal pyramid]. S1 has 6 Cu at 2.36 Å. S2 has 3 Cu (1 at 2.31 and 2 at 2.37 Å) and 1 Sb at 2.46 Å. The shortest Cu–Cu distance is 3.34 Å and Cu–Sb 3.54 Å.", "Elemental Sb couldn't be calculated in B3LYP, so there is no formation energy.", "Magnetism: ferromagnetic, with a net moment of 2.00 μB per formula unit (μ₀M = 0.039 T). The moments within atomic spheres, whose radii are about 0.4 of each atom's shortest bond and so grow with it, are Cu1 0.13, Cu2 0.04, S2 0.06 μB. This order is the lowest that a search in r²SCAN found from 14 collinear starts. In r²SCAN itself, the best order with opposed spins lies 6.1 meV per magnetic atom above parallel spins.", "r²SCAN had relaxed the crystal to 18.87 Å³ per atom.", "Band gap (B3LYP): none, so it is a metal."]}, "run_times": {"this_calculation": ["r²SCAN single point, 9 runs (29 atoms): from 22 s (3×3×3 k-mesh) to 2.6 min (3×3×3 k-mesh, spin-polarised) on 4 vCPUs, summing to 14 min.", "r²SCAN single point, 17 runs: from 18 s (29 atoms, 6×6×6 k-mesh) to 6.2 min (29 atoms, 3×3×3 k-mesh, spin-polarised, light settings) on 16 vCPUs, summing to 32 min.", "r²SCAN relaxation (29 atoms, 5×5×5 k-mesh, spin-polarised, 7 steps): 2.6 min on 16 vCPUs (AMD EPYC).", "r²SCAN+U single point, 2 runs (29 atoms): 27 s (4×4×4 k-mesh, light settings) and 74 s (3×3×3 k-mesh, spin-polarised) on 4 vCPUs (AMD EPYC).", "r²SCAN+U single point, 9 runs: from 24 s (29 atoms, 4×4×4 k-mesh, spin-polarised, light settings) to 3.8 min (58 atoms, 32 k-points, spin-polarised, light settings) on 16 vCPUs, summing to 13 min.", "B3LYP single point, 5 runs (29 atoms, 3×3×3 k-mesh): from 2.5 min to 12 min (spin-polarised) on 32 vCPUs, summing to 31 min.", "PBEsol+U single point (29 atoms, 2×2×2 k-mesh, spin-polarised): 33 s on 4 vCPUs (AMD EPYC).", "B3LYP relaxation, 2 runs (29 atoms, 3×3×3 k-mesh): 9.0 min (5 steps) and 25 min (spin-polarised, 6 steps) on 32 vCPUs (Intel Xeon).", "Together these used 49 vCPU-hours."]}}